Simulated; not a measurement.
{"formula": "SrHfN2", "space_group": "R-3m", "property": "lattice thermal conductivity", "of": {"temperature_K": 600}, "method": {"name": "the phonons' Boltzmann equation with three-phonon, four-phonon and isotope scattering, and wave-like tunnelling between branches, on forces from r²SCAN", "program": "The DFT code, phono3py 4.13 and FourPhonon 1.3, with our own scripts for the force constants", "known_error": "In our tests near 300 K, some in PBEsol, crystals that were too anharmonic for this method or had imaginary modes came out at 0.3 to 4 times the measured value."}, "notes": ["The crystal is taken as perfectly ordered, and any mixing of its elements on one kind of site, as in a solid solution, would usually lower the conductivity, and greatly if their masses differ widely.", "Wavevectors q are in the reciprocal axes of the conventional cell.", "The values leave out spin–orbit coupling.", "The remaining notes are on the crystal's structure and ground state.", "A real form can lie above another if it is made at high pressure or temperature. DFT can also misrank two forms, as r²SCAN puts rutile above anatase, and hcp Co above bcc."], "caution": "Some of these results are doubtful; see the notes after them.", "values": {"conductivity_W_per_m_K": null}, "structure": {"cell": {"a": 3.341, "c": 17.712}, "sites": [["Sr", "3a", 0, 0, 0], ["Hf", "3b", 0, 0, 0.5], ["N", "6c", 0, 0, 0.2328]], "relaxed_in": "r²SCAN", "starting_structure": "a calculated one from the Materials Project"}, "ground_state": {"method": "r²SCAN", "program": "dft", "energy_above_hull_meV_per_atom": 17, "magnetic_order": "none"}, "notes_on_the_results": {"notes": ["The conductivity isn't settled, since at 600 K the calculated widths of its phonons are on average 8.7% of their frequencies, and we trust this perturbation theory only up to 8%. The fitted force constants give no imaginary phonon.", "The solution itself came to 3.33 W/(m K), as a mean over directions. That and the figures below may be far off, and count as no values. In our tests, crystals that were too anharmonic mostly came out at 0.4 to 0.9 times their measured conductivities, but CuI at 4 times. The force constants were fitted to the forces in 108 randomly displaced supercells, with Born charges found by perturbation theory with r²SCAN.", "By direction, the solution came to 3.66 W/(m K) in the plane of a and b, and 2.66 along c.", "The heat capacity is 2.75 MJ/(m³ K). In displacements as large as classical thermal motion's, the cubic forces are 18% of the harmonic ones. The strongest bonds set that figure, which says little of a loosely held atom. Over all the modes, most of which carry little heat, the phonons' widths are on average 8.7% of their frequencies. Four-phonon collisions make 22% of the scattering of those that carry the heat.", "Half of the heat is carried by phonons below 113 cm⁻¹, and nine tenths below 253, in a spectrum that reaches 615. Half is carried by free paths of over 3.9 nm, in modes that hold 4.3% of the heat capacity. Half is carried by phonons that are faster than 2.9 km/s, and half by those that live longer than 1.7 ps. These medians follow whichever modes still carry the heat, so more scattering can raise them.", "By frequency, in steps of 50 cm⁻¹ from zero, the shares of the heat are 18, 26, 27, 15, 4, 1, 2 and 3%, with 4% above 400. By branch, counted from the lowest at each wavevector, the first 6 carry 9, 24, 25, 13, 13 and 5%, and the other 6 together 10%.", "These are the 8 modes with the largest shares of the heat on this mesh of 3,969 wavevectors, each with its number of equivalent wavevectors, its frequency, speed and lifetime, and their joint share: branch 3 at q = (1/21, 0, 0), ×6, 34 cm⁻¹, 6.1 km/s, 13 ps, 3.2%; branch 3 at q = (0, 0, 1/3), ×2, 41 cm⁻¹, 6.5 km/s, 22 ps, 2.6%; branch 3 at q = (0, 1/21, 1/3), ×6, 50 cm⁻¹, 5.9 km/s, 8.8 ps, 1.9%; branch 2 at q = (1/21, 0, 0), ×6, 20 cm⁻¹, 3.4 km/s, 23 ps, 1.7%; branch 3 at q = (1/21, 1/21, 1/3), ×12, 67 cm⁻¹, 5.5 km/s, 5.2 ps, 1.6%; branch 3 at q = (1/21, 0, 1/3), ×6, 51 cm⁻¹, 5.8 km/s, 6.1 ps, 1.3%; branch 2 at q = (0, 1/21, 1/3), ×6, 32 cm⁻¹, 3.7 km/s, 15 ps, 1.3%; branch 1 at q = (1/21, 0, 0), ×6, 19 cm⁻¹, 3.4 km/s, 17 ps, 1.2%. The modes nearest Γ also stand for the longer waves that the mesh misses, so their shares, and those of the lowest frequencies, depend on the mesh. The four-phonon rates are sampled at random, so the lifetime and share of a mode that is scattered mostly that way can be far off.", "It would be 29% higher without four-phonon scattering, the same with one isotope of each element, and 2% lower by relaxation times, which treat every collision as resisting the flow. Tunnelling between modes gives 13% of it, or 0.43 W/(m K), which is left out of the shares of the heat above. Our own correction for the longest sound waves, which phono3py's mesh samples poorly, gives 6% of the conductivity. In grains of 100 nm, whose walls scatter every phonon, it is 2.96 W/(m K), or 89% as much. Of the heat in those grains, tunnelling aside, half is carried below 122 cm⁻¹ and nine tenths below 303, and the lowest three branches carry 54%. With the bulk crystal's tunnelling, the conductivity within such a grain is 3.32 W/(m K) along a, 3.32 along b and 2.24 along c. Tunnelling isn't calculated again for the mean values without four-phonon scattering, with one isotope of each element and in grains, but is held at 0.43 W/(m K).", "By the fitted force constants, the lowest optical mode at Γ is 88 cm⁻¹, moving the atoms mostly perpendicular to c, with 48% of its kinetic energy on Sr, 39% on Hf and 12% on N; and the lowest mode of the waves that double the cell, at q = (0, 1/2, 1), is 53 cm⁻¹, moving the atoms mostly perpendicular to c, with 86% of its kinetic energy on Hf.", "At 600 K its phonons are strongly damped. Heat then also shifts their frequencies, which is left out, and can change the value by a third or more.", "A separate calculation of its harmonic spectrum, by frozen waves, found no imaginary mode at its own wavevectors.", "The remaining notes are on the crystal's structure and ground state.", "The crystal lies 17 meV per atom above another structure of this formula, one from the Materials Project in space group P4/nmm.", "At its size, the gap in r²SCAN is typically 20 to 40% too narrow, by our tests, and can be under half the real one."]}, "run_times": {"this_property": ["Drawing of randomly displaced supercells: 1 s on 4 vCPUs (AMD EPYC).", "r²SCAN single point, 108 runs: from 10 s (16 atoms, 3×3×3 k-mesh) to 38 s (32 atoms, 18 k-points) on 4 vCPUs (AMD EPYC), summing to 39 min.", "r²SCAN single point, 4 runs (32 atoms): from 14 s (32 k-points) to 19 s (36 k-points) on 16 vCPUs (AMD EPYC), summing to 67 s.", "r²SCAN DFPT permittivity and Born charges with their ground state (4 atoms, 400 k-points, 1,350-point k-mesh for the density and further k-points of its own for the field's response): 62 s on 4 vCPUs (AMD EPYC).", "phono3py and FourPhonon, phonon Boltzmann transport with three-phonon scattering and randomly sampled four-phonon processes, after a fit of force constants to given forces (4 atoms, 3,969 three-phonon q-points): 3.4 min on 16 vCPUs (AMD EPYC).", "Together these used 3.9 vCPU-hours."]}}